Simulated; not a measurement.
{"formula": "Na3Sc3RhO8", "space_group": "R-3m", "property": "magnetic ground state among collinear orders", "method": {"name": "r²SCAN", "program": "dft", "known_error": "On insulators without a U in our tests, it told rightly whether a magnet has a net moment or is an antiferromagnet in 124 of 135, missed measured ordered moments by 0.4 μB on average, and gave an order to 9 of 22 that really have none. Its competing phases and elements may have used any of our builds. Put on one zero, their energies agreed within 0.13 meV per atom in nine of ten, but about one magnetic run in fifty ended in another state."}, "notes": ["The moments are spins alone, and a site's is that within a sphere whose radius is about 0.4 of its atom's shortest bond. That holds only a third to three quarters of a 4d or 5d ion's spin.", "A label such as O2 counts that element's sites, in the structure's order."], "caution": "Some of these results are doubtful; see the notes after them.", "structure": {"cell": {"a": 6.235, "c": 16.273}, "sites": [["Na", "9d", 0.5, 0, 0.5], ["Sc", "9e", 0.5, 0, 0], ["Rh", "3a", 0, 0, 0], ["O", "6c", 0, 0, 0.2664], ["O", "18h", 0.1598, 0.8402, 0.066]], "relaxed_in": "r²SCAN", "starting_structure": "a calculated one from the Alexandria database"}, "values": {"magnetic_order": "antiferromagnetic", "kind_of_order_is_decided_in_this_method": false, "net_moment_μB_per_formula_unit": 0.0, "site_moments_μB": {"Rh": [0.58, -0.58], "O2": [0.07, -0.07, 0.01, -0.01]}, "list_of_orders_from_another_structure_or_filling": [{"order": "the ground state's order (spins opposed in 2/3 of the Rh–Rh pairs at 6.23 Å and 1/3 at 6.51 Å)", "energy_meV_per_magnetic_atom": -5.2}, {"order": "spins opposed in 2/3 of the Rh–Rh pairs at 6.23 Å and 2/3 at 6.51 Å", "energy_meV_per_magnetic_atom": -5.0}, {"order": "spins opposed in none of the Rh–Rh pairs at 6.23 Å and all at 6.51 Å", "energy_meV_per_magnetic_atom": -2.4}, {"order": "parallel spins", "energy_meV_per_magnetic_atom": 0}]}, "ground_state": {"method": "r²SCAN", "program": "dft", "energy_above_hull_meV_per_atom": 29}, "notes_on_the_results": {"notes": ["By their coarse meshes of k-points, the list's energies can be several meV off.", "The runs in the list of orders had another structure, spin state or filling of the orbitals than the ground state, so their energies don't measure the coupling of its spins.", "The magnetic order is undecided, since the lowest states are too close to rank with confidence. One of them has a net moment of 1.0 μB per formula unit, and the values are for another. Spins are opposed in 2/3 of the Rh–Rh pairs at 6.24 Å and in 1/3 at 6.51 Å. The spins form alternating (101) layers, 5.1 Å apart. With its spins parallel, the net moment is 1.00 μB per formula unit, which counts the spin outside the spheres too.", "This is the lowest state found from seven collinear starts. The list's distances and energies, per Rh, are from rougher runs with fewer k-points, on the structure to which parallel spins first relaxed. With the two compared states relaxed and with the full k-points, this state lies 0.5 meV per Rh below parallel spins. The list leaves out the state without moments, which lies at +109.", "Parallel spins gain 24 meV per Rh on leaving the crystal's symmetry, under which the electrons share a degenerate level's orbitals equally. That comes from filling some of those orbitals rather than others, together with the distortion, and mostly from the filling if the atoms hardly move. The comparison of the orders allows for it.", "In its magnetic order, a distortion strains the crystal by up to 0.6% and shifts atoms by up to 0.03 Å, which is averaged out in the structure that is given. Before that averaging, Rh has 6 O (4 at 2.01 and 2 at 2.08 Å).", "Without a U, the gap in r²SCAN of a compound with moments on an open d shell can be several times too narrow.", "The ground state leaves out spin–orbit coupling, which is strong on Rh, and can change or remove the moments, and with them the order and any gap."]}}